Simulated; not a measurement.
{"material": "NbRh on InGaP₂(001)", "family": "metallic compounds on III–V and II–VI semiconductors", "design": {"semiconductor": "InGaP2", "face": "(001)", "contact": "NbRh"}, "name": "NbRh on InGaP₂(001)", "semiconductor": "InGaP2", "semiconductor_face": "(001)", "contact": "NbRh", "contact_structure": "relaxed from COD 2310202", "contact_space_group": "P4/mmm", "spin": "none, so any magnetic order is left out", "terminating_element": null, "segregated_element": null, "method": "Periodic cells of alternating semiconductor and contact, each with two interfaces and its own orientation of the contact, which takes the strain. The learned potential PET-MAD chose each cell's endings and arrangement. Our DFT code then relaxed all but the semiconductor's middle in r²SCAN (PAW, 480 eV). A barrier joins r²SCAN's Fermi level to the bulk's HSE06 band edges through the electrostatic potential in that middle, with spin–orbit coupling in the valence edge. It and the interface energy are means of the cell's two interfaces. The interface energy is against the bulk semiconductor and the strained contact, whose strain energy is the learned potential's, at the chemical potentials given, which are in the middle of any range that is left free, and against the pure element for any added atoms. That with no reservoir has each cell at the potentials that favour it least, of those that the two crystals allow with the difference between the two mixed elements held as given. A relaxation has settled once its forces are under 0.12 eV/Å and the next step promises under 0.03 eV, or once they are under 0.35 eV/Å and two steps have gained under 0.03 eV.", "check_against_measurements": {"summary": "This method failed its comparison with measurements on such contacts. Against 47 published barriers of cleanly laid contacts on III–V crystals, nearly all pure metals and two on an antimony-covered face, it was 0.30 eV off (root mean square), and 0.19 eV too low on average. The difference between two contacts on one crystal was 0.22 eV off, which is worse than the 0.17 eV of predicting none, though the difference between two semiconductors under one metal did beat that. These compounds, the ordered alloys and interface energies are unchecked. So these values are this method's, and aren't known to be a real contact's.", "properties": {}}, "notes": ["every interface is clean and at 0 K; the search lets the outer 3 to 4 Å of each crystal mix, which for a reactive metal can take up most or all of the contact, as that may be only 11 Å thick", "the search is short and can miss the lowest arrangement, and the barriers have no image lowering or band bending", "the k-mesh is shifted to leave out the zone's centre, so states at a band's very edge aren't sampled; a negative barrier means that the Fermi level lies in the band, and its size is rough", "VASP supplied the band edges' small steps from the k-mesh to the true extrema, and the spin–orbit shift", "the two mixed elements' chemical potentials differ as the energies of formation of InP and GaP do, or as nearly as the contact allows", "InGaP₂ is an ordered crystal, which stands for the alloy with equal parts"], "caution": "Some of these results are doubtful; see the notes after them.", "electron_barrier_eV": 0.83, "hole_barrier_eV": 0.9, "hse06_band_gap_eV": 1.73, "interface_energy_J_per_m2": 0.02, "interface_energy_with_no_reservoir_J_per_m2": 0.55, "values_are": "means over the cells", "cells_without_a_result": 0, "barrier_standard_error_eV": 0.13, "barrier_standard_error_is": "from these cells' scatter", "chemical_potentials_against_the_elements_eV": {"In": -0.35, "Ga": -0.64, "P": -0.35, "Nb": -0.45, "Rh": -0.45}, "cells": [{"contact_face": "(001)", "contact_strains_percent": [-0.7, -0.7], "area_angstrom2": 64.1, "formula": "Ga16In16Nb24P36Rh32", "electron_barrier_eV": 0.44, "hole_barrier_eV": 1.29, "interface_energy_J_per_m2": -0.11, "rough_electron_barriers_at_the_semiconductors_upper_and_lower_faces_from_the_field_in_its_middle_eV": [0.55, 0.33], "k_mesh": [4, 4, 1], "largest_force_eV_per_angstrom": 0.115, "relaxation_settled": true, "thickest_mixed_layer_angstrom": 0.0, "contact_atoms": 56, "contact_atoms_over_3.6_angstrom_from_the_semiconductors": 32, "structure_from_the_learned_potential": {"lattice_angstrom": [[8.004, 0.0, 0.0], [0.0, 8.004, 0.0], [2.003, 1.98, 37.276]], "species": ["Nb", "Nb", "Nb", "Nb", "Nb", "Nb", "Nb", "Nb", "Rh", "Rh", "Rh", "Rh", "Rh", "Rh", "Rh", "Rh", "P", "P", "P", "P", "In", "In", "In", "In", "P", "P", "P", "P", "Ga", "Ga", "Ga", "Ga", "P", "P", "P", "P", "In", "In", "In", "In", "P", "P", "P", "P", "Ga", "Ga", "Ga", "Ga", "P", "P", "P", "P", "In", "In", "In", "In", "P", "P", "P", "P", "Ga", "Ga", "Ga", "Ga", "P", "P", "P", "P", "In", "In", "In", "In", "P", "P", "P", "P", "Ga", "Ga", "Ga", "Ga", "P", "P", "P", "P", "Rh", "Rh", "Rh", "Rh", "Rh", "Rh", "Rh", "Rh", "Nb", "Nb", "Nb", "Nb", "Nb", "Nb", "Nb", "Nb", "Rh", "Rh", "Rh", "Rh", "Rh", "Rh", "Rh", "Rh", "Nb", "Nb", "Nb", "Nb", "Nb", "Nb", "Nb", "Nb", "Rh", "Rh", "Rh", "Rh", "Rh", "Rh", "Rh", "Rh"], "cartesian_positions_angstrom": [[5.991, 3.999, -14.868], [1.99, 3.999, -14.868], [5.991, 8.001, -14.867], [1.99, 8.001, -14.866], [7.993, 6.003, -14.671], [3.99, 1.997, -14.671], [7.993, 1.997, -14.671], [3.99, 6.003, -14.671], [7.994, 4.0, -12.755], [3.992, 4.0, -12.755], [7.994, 8.002, -12.753], [3.991, 8.002, -12.752], [5.992, 6.002, -12.723], [5.992, 2.0, -12.723], [1.99, 2.0, -12.723], [1.99, 6.002, -12.723], [5.99, 4.001, -11.602], [1.988, 4.001, -11.602], [5.99, 8.003, -11.6], [1.988, 8.003, -11.6], [6.01, 2.003, -9.867], [6.01, 6.004, -9.867], [2.007, 2.003, -9.867], [2.007, 6.004, -9.867], [0.005, 6.009, -8.338], [0.005, 2.007, -8.338], [4.007, 6.009, -8.338], [4.007, 2.007, -8.338], [0.003, 0.007, -7.021], [0.003, 4.009, -7.02], [4.005, 8.011, -7.021], [4.005, 4.009, -7.021], [6.006, 0.0, -5.729], [6.006, 4.002, -5.729], [2.004, 8.004, -5.729], [2.004, 4.002, -5.729], [6.003, 6.003, -4.164], [6.003, 2.001, -4.164], [2.001, 6.003, -4.164], [2.001, 2.001, -4.164], [8.004, 6.003, -2.616], [0.0, 2.001, -2.616], [4.002, 6.003, -2.616], [4.002, 2.001, -2.616], [0.0, 0.0, -1.308], [0.0, 4.002, -1.308], [4.002, 8.004, -1.308], [4.002, 4.002, -1.308], [6.003, 0.0, 0.0], [6.003, 4.002, 0.0], [2.001, 8.004, 0.0], [2.001, 4.002, 0.0], [6.003, 6.003, 1.549], [6.003, 2.001, 1.549], [2.001, 6.003, 1.549], [2.001, 2.001, 1.549], [8.004, 6.003, 3.098], [0.0, 2.001, 3.098], [4.002, 6.003, 3.098], [4.002, 2.001, 3.098], [0.0, 0.0, 4.406], [0.0, 4.002, 4.406], [4.002, 8.004, 4.406], [4.002, 4.002, 4.406], [6.004, -0.006, 5.719], [6.004, 3.997, 5.719], [2.002, 7.998, 5.719], [2.002, 3.997, 5.719], [6.0, 5.998, 7.258], [1.998, 1.996, 7.257], [1.998, 5.998, 7.257], [6.0, 1.996, 7.257], [-0.003, 1.986, 8.814], [3.998, 1.986, 8.814], [8.001, 5.988, 8.815], [3.998, 5.988, 8.815], [4.004, 7.989, 10.095], [0.004, 7.989, 10.095], [0.004, 3.986, 10.096], [4.004, 3.986, 10.096], [6.001, 7.982, 11.572], [6.001, 3.98, 11.573], [2.0, 7.983, 11.574], [1.999, 3.98, 11.575], [-0.002, 7.981, 12.74], [-0.002, 3.979, 12.741], [4.0, 7.981, 12.741], [4.0, 3.979, 12.742], [5.999, 5.981, 12.748], [5.999, 1.979, 12.748], [1.998, 5.981, 12.751], [1.998, 1.979, 12.751], [4.0, 5.98, 14.67], [7.995, 5.98, 14.67], [7.996, 1.977, 14.67], [3.998, 1.977, 14.67], [5.999, 7.98, 14.874], [5.999, 3.977, 14.874], [1.994, 7.979, 14.875], [1.994, 3.979, 14.876], [-0.002, 7.982, 16.709], [6.001, 5.981, 16.697], [-0.002, 3.98, 16.708], [6.001, 1.979, 16.697], [4.0, 7.982, 16.707], [1.999, 5.981, 16.694], [4.0, 3.98, 16.707], [1.998, 1.979, 16.694], [5.995, 7.981, 18.648], [3.994, 5.98, 18.631], [5.995, 3.98, 18.648], [3.994, 1.979, 18.63], [1.994, 7.981, 18.648], [7.997, 5.98, 18.631], [1.994, 3.98, 18.648], [7.997, 1.979, 18.631], [-0.004, 7.983, 20.576], [5.999, 5.982, 20.585], [-0.004, 3.981, 20.576], [5.999, 1.98, 20.583], [3.998, 7.983, 20.576], [1.997, 5.982, 20.586], [3.998, 3.981, 20.576], [1.997, 1.98, 20.584]]}, "structure_relaxed_in_r2scan": {"lattice_angstrom": [[8.004, 0.0, 0.0], [0.0, 8.004, 0.0], [2.011, 1.979, 37.242]], "species": ["Nb", "Nb", "Nb", "Nb", "Nb", "Nb", "Nb", "Nb", "Rh", "Rh", "Rh", "Rh", "Rh", "Rh", "Rh", "Rh", "P", "P", "P", "P", "In", "In", "In", "In", "P", "P", "P", "P", "Ga", "Ga", "Ga", "Ga", "P", "P", "P", "P", "In", "In", "In", "In", "P", "P", "P", "P", "Ga", "Ga", "Ga", "Ga", "P", "P", "P", "P", "In", "In", "In", "In", "P", "P", "P", "P", "Ga", "Ga", "Ga", "Ga", "P", "P", "P", "P", "In", "In", "In", "In", "P", "P", "P", "P", "Ga", "Ga", "Ga", "Ga", "P", "P", "P", "P", "Rh", "Rh", "Rh", "Rh", "Rh", "Rh", "Rh", "Rh", "Nb", "Nb", "Nb", "Nb", "Nb", "Nb", "Nb", "Nb", "Rh", "Rh", "Rh", "Rh", "Rh", "Rh", "Rh", "Rh", "Nb", "Nb", "Nb", "Nb", "Nb", "Nb", "Nb", "Nb", "Rh", "Rh", "Rh", "Rh", "Rh", "Rh", "Rh", "Rh"], "cartesian_positions_angstrom": [[5.989, 4.003, -14.816], [1.988, 4.003, -14.815], [5.989, 8.004, -14.814], [1.988, 8.004, -14.813], [7.99, 6.005, -14.676], [3.989, 2.0, -14.677], [7.99, 2.0, -14.676], [3.989, 6.005, -14.677], [7.99, 4.003, -12.744], [3.988, 4.003, -12.744], [7.99, 8.005, -12.742], [3.988, 8.005, -12.743], [5.989, 6.004, -12.696], [5.989, 2.001, -12.696], [1.987, 2.002, -12.696], [1.987, 6.004, -12.696], [5.988, 4.003, -11.634], [1.986, 4.003, -11.635], [5.988, 8.005, -11.634], [1.986, 8.005, -11.634], [6.007, 2.002, -9.901], [6.007, 6.003, -9.901], [2.005, 2.002, -9.901], [2.005, 6.003, -9.901], [0.003, 6.005, -8.352], [0.003, 2.003, -8.352], [4.005, 6.005, -8.352], [4.005, 2.003, -8.352], [0.001, 0.002, -7.035], [0.001, 4.004, -7.035], [4.003, 8.006, -7.035], [4.003, 4.004, -7.035], [6.004, 0.0, -5.722], [6.004, 4.002, -5.722], [2.002, 8.004, -5.722], [2.002, 4.002, -5.722], [6.003, 6.003, -4.164], [6.003, 2.001, -4.164], [2.001, 6.003, -4.164], [2.001, 2.001, -4.164], [8.004, 6.003, -2.616], [0.0, 2.001, -2.616], [4.002, 6.003, -2.616], [4.002, 2.001, -2.616], [0.0, 0.0, -1.308], [0.0, 4.002, -1.308], [4.002, 8.004, -1.308], [4.002, 4.002, -1.308], [6.003, 0.0, 0.0], [6.003, 4.002, 0.0], [2.001, 8.004, 0.0], [2.001, 4.002, 0.0], [6.003, 6.003, 1.549], [6.003, 2.001, 1.549], [2.001, 6.003, 1.549], [2.001, 2.001, 1.549], [8.004, 6.003, 3.098], [0.0, 2.001, 3.098], [4.002, 6.003, 3.098], [4.002, 2.001, 3.098], [0.0, 0.0, 4.406], [0.0, 4.002, 4.406], [4.002, 8.004, 4.406], [4.002, 4.002, 4.406], [6.003, -0.004, 5.72], [6.003, 3.998, 5.72], [2.001, 8.0, 5.72], [2.001, 3.998, 5.72], [6.001, 5.998, 7.283], [2.0, 1.996, 7.282], [2.0, 5.998, 7.282], [6.001, 1.996, 7.282], [-0.001, 1.99, 8.841], [4.0, 1.99, 8.841], [8.003, 5.992, 8.841], [4.0, 5.992, 8.841], [4.001, 7.992, 10.139], [0.0, 7.992, 10.138], [0.0, 3.99, 10.138], [4.001, 3.99, 10.139], [6.001, 7.985, 11.604], [6.001, 3.983, 11.604], [2.0, 7.985, 11.606], [2.0, 3.983, 11.606], [-0.002, 7.986, 12.73], [-0.002, 3.984, 12.73], [4.0, 7.986, 12.731], [4.0, 3.984, 12.732], [6.0, 5.984, 12.74], [6.0, 1.982, 12.74], [1.999, 5.984, 12.742], [1.999, 1.982, 12.743], [4.002, 5.984, 14.672], [8.0, 5.984, 14.672], [7.999, 1.982, 14.673], [4.003, 1.982, 14.673], [6.003, 7.984, 14.816], [6.003, 3.982, 14.816], [1.997, 7.985, 14.818], [1.997, 3.983, 14.818], [-0.002, 7.984, 16.671], [6.001, 5.983, 16.67], [-0.002, 3.982, 16.671], [6.001, 1.981, 16.671], [4.0, 7.984, 16.668], [1.999, 5.983, 16.667], [4.0, 3.982, 16.668], [1.999, 1.981, 16.668], [5.999, 7.982, 18.593], [3.997, 5.982, 18.654], [5.999, 3.982, 18.593], [3.997, 1.981, 18.654], [2.0, 7.982, 18.593], [8.004, 5.982, 18.654], [2.0, 3.982, 18.594], [8.004, 1.981, 18.655], [-0.004, 7.983, 20.576], [5.999, 5.982, 20.572], [-0.004, 3.981, 20.576], [5.999, 1.98, 20.571], [3.999, 7.983, 20.578], [1.997, 5.982, 20.574], [3.999, 3.981, 20.578], [1.997, 1.98, 20.573]]}}, {"contact_face": "(001)", "contact_strains_percent": [-0.7, -0.7], "area_angstrom2": 80.1, "formula": "Ga20In20Nb30P45Rh37", "electron_barrier_eV": 0.96, "hole_barrier_eV": 0.78, "interface_energy_J_per_m2": 0.0, "rough_electron_barriers_at_the_semiconductors_upper_and_lower_faces_from_the_field_in_its_middle_eV": [0.79, 1.12], "k_mesh": [4, 4, 1], "largest_force_eV_per_angstrom": 0.065, "relaxation_settled": true, "thickest_mixed_layer_angstrom": 2.2, "contact_atoms": 67, "contact_atoms_over_3.6_angstrom_from_the_semiconductors": 29, "structure_from_the_learned_potential": {"lattice_angstrom": [[4.002, 8.004, 0.0], [-8.004, 4.002, 0.0], [0.47, -3.831, 36.113]], "species": ["Nb", "Nb", "Nb", "Nb", "Nb", "Nb", "Nb", "Nb", "Nb", "Nb", "P", "P", "P", "P", "Rh", "Rh", "Rh", "Rh", "Rh", "Rh", "Rh", "Rh", "Rh", "P", "In", "In", "In", "In", "In", "P", "P", "P", "P", "P", "Ga", "Ga", "Ga", "Ga", "Ga", "P", "P", "P", "P", "P", "In", "In", "In", "In", "In", "P", "P", "P", "P", "P", "Ga", "Ga", "Ga", "Ga", "Ga", "P", "P", "P", "P", "P", "In", "In", "In", "In", "In", "P", "P", "P", "P", "P", "Ga", "Ga", "Ga", "Ga", "Ga", "P", "P", "P", "P", "P", "In", "In", "In", "In", "In", "P", "P", "P", "P", "P", "Ga", "Ga", "Ga", "Rh", "Ga", "Rh", "Ga", "P", "Rh", "Rh", "Rh", "Rh", "P", "Rh", "Rh", "P", "P", "P", "Nb", "Nb", "Nb", "Nb", "Nb", "Nb", "Nb", "Nb", "Nb", "Nb", "Rh", "Rh", "Rh", "Rh", "Rh", "Rh", "Rh", "Rh", "Rh", "Rh", "Nb", "Nb", "Nb", "Nb", "Nb", "Nb", "Nb", "Nb", "Nb", "Nb", "Rh", "Rh", "Rh", "Rh", "Rh", "Rh", "Rh", "Rh", "Rh", "Rh"], "cartesian_positions_angstrom": [[-5.384, 3.483, -14.649], [-4.583, 9.297, -14.611], [1.247, 8.505, -14.593], [0.472, 2.679, -14.565], [0.635, 5.57, -14.478], [-2.437, 3.32, -14.43], [-1.681, 8.67, -14.428], [3.937, 8.003, -14.452], [-4.74, 6.404, -14.333], [-2.013, 5.986, -13.904], [0.094, 7.371, -12.659], [-0.4, 4.049, -12.649], [-3.756, 8.179, -12.61], [-4.33, 4.279, -12.588], [-0.08, 9.938, -12.519], [-1.275, 1.655, -12.474], [2.301, 6.82, -12.464], [-6.45, 5.184, -12.436], [-2.856, 10.385, -12.444], [1.885, 4.018, -12.275], [-1.768, 7.92, -11.642], [-2.338, 4.053, -11.62], [-4.016, 6.242, -11.438], [3.904, 8.02, -11.379], [2.013, 5.643, -10.026], [-6.257, 6.454, -9.978], [-2.022, 2.19, -9.833], [-1.83, 5.953, -9.819], [-1.993, 9.767, -9.826], [-4.067, 6.044, -8.492], [-4.048, 9.996, -8.349], [0.126, 5.983, -8.277], [-0.032, 2.03, -8.257], [-0.007, 9.991, -8.284], [-4.034, 4.052, -7.092], [-3.999, 8.0, -7.074], [0.011, -0.027, -7.035], [-0.001, 4.01, -6.945], [0.022, 7.996, -6.983], [-5.997, 4.003, -5.724], [2.029, 3.995, -5.699], [2.025, 8.006, -5.7], [-2.041, 4.02, -5.72], [-2.008, 7.99, -5.722], [-2.001, 10.005, -4.164], [-6.003, 6.003, -4.164], [2.001, 6.003, -4.164], [-2.001, 2.001, -4.164], [-2.001, 6.003, -4.164], [0.0, 10.005, -2.616], [-4.002, 6.003, -2.616], [-4.002, 10.005, -2.616], [0.0, 2.001, -2.616], [0.0, 6.003, -2.616], [-4.002, 4.002, -1.308], [-4.002, 8.004, -1.308], [0.0, 0.0, -1.308], [0.0, 4.002, -1.308], [0.0, 8.004, -1.308], [-6.003, 4.002, 0.0], [2.001, 4.002, 0.0], [2.001, 8.004, 0.0], [-2.001, 4.002, 0.0], [-2.001, 8.004, 0.0], [-2.001, 10.005, 1.549], [-6.003, 6.003, 1.549], [2.001, 6.003, 1.549], [-2.001, 2.001, 1.549], [-2.001, 6.003, 1.549], [0.0, 10.005, 3.098], [-4.002, 6.003, 3.098], [-4.002, 10.005, 3.098], [0.0, 2.001, 3.098], [0.0, 6.003, 3.098], [-4.002, 4.002, 4.406], [-4.002, 8.004, 4.406], [0.0, 0.0, 4.406], [0.0, 4.002, 4.406], [0.0, 8.004, 4.406], [-6.009, 4.007, 5.731], [2.001, 4.097, 5.728], [2.004, 7.924, 5.7], [-1.996, 3.975, 5.695], [-2.002, 7.975, 5.71], [-2.001, 1.931, 7.18], [-5.904, 6.08, 7.213], [-2.124, 9.976, 7.264], [-1.955, 5.944, 7.263], [2.03, 6.046, 7.426], [0.03, 1.972, 8.713], [-3.919, 6.158, 8.807], [-0.057, 10.018, 8.736], [-0.014, 5.999, 8.986], [-3.985, 9.82, 9.104], [-1.127, 7.89, 9.978], [-4.201, 4.135, 9.882], [-7.305, 4.027, 9.992], [-0.279, 3.905, 10.059], [-1.836, 2.141, 10.489], [-3.606, 7.751, 10.495], [1.992, 4.384, 10.589], [1.347, 8.152, 11.834], [-4.556, 10.09, 11.678], [0.346, 6.119, 11.597], [-0.152, 9.797, 11.24], [-2.67, 4.077, 11.996], [-2.145, 6.394, 11.975], [-5.62, 4.279, 11.897], [-0.396, 0.722, 12.15], [-5.105, 6.606, 12.134], [-2.278, 9.842, 12.095], [-0.26, 3.3, 12.278], [-3.487, 8.108, 13.63], [1.712, 4.415, 13.68], [1.993, 7.137, 13.971], [-0.682, 7.962, 13.629], [-4.523, 2.711, 13.911], [-1.022, 5.068, 14.016], [-1.862, 2.111, 13.955], [-3.919, 5.382, 14.03], [-3.232, 10.984, 14.105], [-6.83, 5.792, 13.991], [-2.779, 3.765, 15.828], [0.751, 8.944, 15.801], [0.433, 6.167, 15.847], [-0.003, 3.376, 15.806], [-5.6, 4.212, 15.92], [-1.988, 9.335, 15.835], [-2.32, 6.627, 15.816], [-0.446, 0.594, 15.823], [-4.795, 9.689, 15.82], [-5.167, 7.001, 15.832], [-4.363, 2.548, 17.784], [-0.737, 7.769, 17.795], [-1.18, 4.937, 17.784], [-1.62, 2.159, 17.781], [-3.217, 10.986, 17.76], [-3.575, 8.169, 17.747], [-3.958, 5.351, 17.769], [2.007, 7.384, 17.775], [1.58, 4.562, 17.774], [-6.843, 5.785, 17.789], [-2.781, 3.713, 19.778], [0.852, 8.997, 19.805], [0.418, 6.161, 19.725], [-0.041, 3.351, 19.758], [-5.591, 4.153, 19.689], [-1.96, 9.373, 19.679], [-2.406, 6.533, 19.657], [-0.418, 0.594, 19.741], [-4.774, 9.799, 19.679], [-5.219, 6.98, 19.656]]}, "structure_relaxed_in_r2scan": {"lattice_angstrom": [[4.002, 8.004, 0.0], [-8.004, 4.002, 0.0], [0.47, -3.825, 36.108]], "species": ["Nb", "Nb", "Nb", "Nb", "Nb", "Nb", "Nb", "Nb", "Nb", "Nb", "P", "P", "P", "P", "Rh", "Rh", "Rh", "Rh", "Rh", "Rh", "Rh", "Rh", "Rh", "P", "In", "In", "In", "In", "In", "P", "P", "P", "P", "P", "Ga", "Ga", "Ga", "Ga", "Ga", "P", "P", "P", "P", "P", "In", "In", "In", "In", "In", "P", "P", "P", "P", "P", "Ga", "Ga", "Ga", "Ga", "Ga", "P", "P", "P", "P", "P", "In", "In", "In", "In", "In", "P", "P", "P", "P", "P", "Ga", "Ga", "Ga", "Ga", "Ga", "P", "P", "P", "P", "P", "In", "In", "In", "In", "In", "P", "P", "P", "P", "P", "Ga", "Ga", "Ga", "Rh", "Ga", "Rh", "Ga", "P", "Rh", "Rh", "Rh", "Rh", "P", "Rh", "Rh", "P", "P", "P", "Nb", "Nb", "Nb", "Nb", "Nb", "Nb", "Nb", "Nb", "Nb", "Nb", "Rh", "Rh", "Rh", "Rh", "Rh", "Rh", "Rh", "Rh", "Rh", "Rh", "Nb", "Nb", "Nb", "Nb", "Nb", "Nb", "Nb", "Nb", "Nb", "Nb", "Rh", "Rh", "Rh", "Rh", "Rh", "Rh", "Rh", "Rh", "Rh", "Rh"], "cartesian_positions_angstrom": [[-5.394, 3.489, -14.623], [-4.542, 9.32, -14.601], [1.264, 8.499, -14.58], [0.496, 2.672, -14.553], [0.69, 5.561, -14.473], [-2.477, 3.306, -14.455], [-1.672, 8.718, -14.45], [3.947, 8.015, -14.447], [-4.73, 6.416, -14.328], [-1.977, 5.988, -14.0], [0.103, 7.356, -12.61], [-0.395, 4.053, -12.601], [-3.764, 8.203, -12.558], [-4.337, 4.263, -12.543], [-0.055, 9.91, -12.513], [-1.232, 1.68, -12.502], [2.3, 6.82, -12.476], [-6.443, 5.187, -12.433], [-2.871, 10.384, -12.449], [1.893, 4.002, -12.295], [-1.759, 7.949, -11.655], [-2.344, 4.028, -11.626], [-3.995, 6.244, -11.489], [3.903, 8.02, -11.421], [1.998, 5.65, -10.044], [-6.218, 6.41, -9.967], [-2.021, 2.127, -9.858], [-1.859, 5.954, -9.841], [-2.012, 9.846, -9.848], [-4.069, 6.031, -8.43], [-4.058, 9.976, -8.348], [0.107, 5.992, -8.305], [-0.038, 2.027, -8.27], [-0.014, 9.997, -8.295], [-4.031, 4.047, -7.069], [-4.003, 7.989, -7.049], [-0.0, -0.031, -7.039], [-0.01, 4.016, -6.966], [0.01, 7.998, -6.998], [-6.01, 4.0, -5.723], [2.012, 3.997, -5.699], [2.014, 8.007, -5.709], [-2.036, 4.016, -5.716], [-2.007, 7.995, -5.718], [-2.001, 10.005, -4.164], [-6.003, 6.003, -4.164], [2.001, 6.003, -4.164], [-2.001, 2.001, -4.164], [-2.001, 6.003, -4.164], [0.0, 10.005, -2.616], [-4.002, 6.003, -2.616], [-4.002, 10.005, -2.616], [0.0, 2.001, -2.616], [0.0, 6.003, -2.616], [-4.002, 4.002, -1.308], [-4.002, 8.004, -1.308], [0.0, 0.0, -1.308], [0.0, 4.002, -1.308], [0.0, 8.004, -1.308], [-6.003, 4.002, 0.0], [2.001, 4.002, 0.0], [2.001, 8.004, 0.0], [-2.001, 4.002, 0.0], [-2.001, 8.004, 0.0], [-2.001, 10.005, 1.549], [-6.003, 6.003, 1.549], [2.001, 6.003, 1.549], [-2.001, 2.001, 1.549], [-2.001, 6.003, 1.549], [0.0, 10.005, 3.098], [-4.002, 6.003, 3.098], [-4.002, 10.005, 3.098], [0.0, 2.001, 3.098], [0.0, 6.003, 3.098], [-4.002, 4.002, 4.406], [-4.002, 8.004, 4.406], [0.0, 0.0, 4.406], [0.0, 4.002, 4.406], [0.0, 8.004, 4.406], [-6.018, 4.009, 5.738], [1.998, 4.104, 5.725], [2.011, 7.916, 5.704], [-1.996, 3.968, 5.694], [-2.005, 7.965, 5.726], [-2.003, 1.922, 7.174], [-5.917, 6.092, 7.204], [-2.148, 9.978, 7.267], [-1.957, 5.918, 7.276], [2.047, 6.042, 7.441], [0.018, 1.988, 8.718], [-3.94, 6.133, 8.796], [-0.064, 10.03, 8.716], [0.005, 6.034, 8.981], [-3.988, 9.778, 9.153], [-1.131, 7.931, 9.89], [-4.215, 4.138, 9.908], [-7.29, 4.041, 10.002], [-0.281, 3.953, 10.046], [-1.804, 2.132, 10.499], [-3.608, 7.716, 10.487], [2.0, 4.384, 10.61], [1.296, 8.179, 11.864], [-4.475, 10.077, 11.666], [0.38, 6.137, 11.587], [-0.144, 9.796, 11.211], [-2.67, 4.063, 11.993], [-2.124, 6.389, 11.969], [-5.63, 4.293, 11.94], [-0.44, 0.674, 12.116], [-5.115, 6.592, 12.118], [-2.222, 9.824, 12.133], [-0.298, 3.306, 12.268], [-3.528, 8.166, 13.667], [1.69, 4.456, 13.669], [2.057, 7.143, 13.964], [-0.677, 7.964, 13.64], [-4.457, 2.711, 13.91], [-1.05, 5.093, 13.999], [-1.793, 2.094, 14.003], [-3.966, 5.389, 14.039], [-3.212, 11.016, 14.107], [-6.874, 5.812, 13.974], [-2.779, 3.785, 15.809], [0.783, 8.948, 15.809], [0.445, 6.188, 15.803], [0.009, 3.389, 15.806], [-5.6, 4.206, 15.893], [-1.974, 9.354, 15.791], [-2.327, 6.632, 15.755], [-0.422, 0.582, 15.847], [-4.788, 9.694, 15.813], [-5.177, 7.0, 15.794], [-4.363, 2.583, 17.784], [-0.727, 7.79, 17.783], [-1.16, 4.967, 17.784], [-1.598, 2.183, 17.771], [-3.217, 10.994, 17.763], [-3.564, 8.172, 17.755], [-3.946, 5.366, 17.74], [2.006, 7.388, 17.805], [1.577, 4.57, 17.77], [-6.822, 5.78, 17.806], [-2.769, 3.725, 19.79], [0.846, 9.005, 19.8], [0.416, 6.173, 19.733], [-0.012, 3.364, 19.79], [-5.577, 4.165, 19.721], [-1.962, 9.377, 19.69], [-2.393, 6.556, 19.663], [-0.397, 0.602, 19.784], [-4.771, 9.801, 19.706], [-5.197, 6.994, 19.666]]}}, {"contact_face": "(100)", "contact_strains_percent": [-0.7, -2.0], "area_angstrom2": 64.1, "formula": "Ga16In16Nb24P38Rh30", "electron_barrier_eV": 0.93, "hole_barrier_eV": 0.8, "interface_energy_J_per_m2": 0.17, "rough_electron_barriers_at_the_semiconductors_upper_and_lower_faces_from_the_field_in_its_middle_eV": [0.82, 1.04], "k_mesh": [6, 2, 1], "largest_force_eV_per_angstrom": 0.093, "relaxation_settled": true, "thickest_mixed_layer_angstrom": 2.1, "contact_atoms": 54, "contact_atoms_over_3.6_angstrom_from_the_semiconductors": 28, "structure_from_the_learned_potential": {"lattice_angstrom": [[4.002, 4.002, 0.0], [-8.004, 8.004, 0.0], [-3.328, 2.167, 37.133]], "species": ["Rh", "Rh", "Rh", "Rh", "Rh", "Rh", "Nb", "Nb", "Nb", "Nb", "Nb", "Nb", "P", "Rh", "Rh", "Rh", "Rh", "Rh", "P", "P", "P", "Rh", "P", "In", "In", "In", "In", "P", "P", "P", "P", "Ga", "Ga", "Ga", "Ga", "P", "P", "P", "P", "In", "In", "In", "In", "P", "P", "P", "P", "Ga", "Ga", "Ga", "Ga", "P", "P", "P", "P", "In", "In", "In", "In", "P", "P", "P", "P", "Ga", "Ga", "Ga", "Ga", "P", "P", "P", "P", "In", "In", "In", "In", "P", "P", "P", "P", "Ga", "Ga", "Ga", "Ga", "P", "Rh", "P", "P", "Rh", "Rh", "Rh", "Rh", "Rh", "P", "P", "Nb", "Nb", "Nb", "Nb", "Nb", "Nb", "Rh", "Rh", "Rh", "Rh", "Rh", "Rh", "Nb", "Nb", "Nb", "Nb", "Nb", "Nb", "Rh", "Rh", "Rh", "Rh", "Rh", "Rh", "Nb", "Nb", "Nb", "Nb", "Nb", "Nb"], "cartesian_positions_angstrom": [[-3.687, 8.474, -15.669], [1.634, 3.263, -15.666], [-5.666, 6.541, -15.636], [-0.888, 5.74, -15.796], [-2.867, 3.734, -15.848], [-0.43, 1.24, -15.555], [-3.242, 6.026, -14.454], [-1.248, 8.109, -14.482], [-0.724, 3.601, -14.127], [-6.028, 8.852, -13.921], [1.07, 5.849, -13.949], [-3.831, 10.651, -14.019], [1.788, 3.321, -13.348], [-0.734, 1.018, -12.754], [-1.266, 6.109, -12.664], [-3.33, 4.249, -12.432], [-5.404, 6.178, -12.74], [-3.392, 8.131, -12.865], [-1.427, 3.154, -11.746], [-7.069, 7.686, -11.774], [-5.168, 8.732, -11.56], [0.638, 4.179, -11.628], [-1.451, 8.157, -11.565], [-2.008, 5.794, -10.106], [1.942, 2.517, -9.891], [2.028, 5.568, -9.758], [-6.025, 6.019, -9.812], [-0.075, 5.986, -8.38], [-3.93, 6.038, -8.398], [-4.056, 10.073, -8.308], [0.026, 1.947, -8.277], [-0.016, 8.005, -7.072], [-3.981, 8.034, -7.053], [0.047, 0.003, -6.941], [-0.049, 3.997, -7.034], [-1.994, 8.016, -5.734], [-5.948, 7.996, -5.695], [1.982, 4.0, -5.716], [-2.033, 3.999, -5.725], [-2.001, 6.003, -4.164], [-6.003, 6.003, -4.164], [2.001, 2.001, -4.164], [2.001, 6.003, -4.164], [0.0, 6.003, -2.616], [-4.002, 6.003, -2.616], [-4.002, 10.005, -2.616], [0.0, 2.001, -2.616], [0.0, 8.004, -1.308], [-4.002, 8.004, -1.308], [0.0, 0.0, -1.308], [0.0, 4.002, -1.308], [-2.001, 8.004, 0.0], [-6.003, 8.004, 0.0], [2.001, 4.002, 0.0], [-2.001, 4.002, 0.0], [-2.001, 6.003, 1.549], [-6.003, 6.003, 1.549], [2.001, 2.001, 1.549], [2.001, 6.003, 1.549], [0.0, 6.003, 3.098], [-4.002, 6.003, 3.098], [-4.002, 10.005, 3.098], [0.0, 2.001, 3.098], [0.0, 8.004, 4.406], [-4.002, 8.004, 4.406], [0.0, 0.0, 4.406], [0.0, 4.002, 4.406], [-2.018, 8.033, 5.733], [-6.006, 7.964, 5.705], [2.011, 4.003, 5.732], [-1.991, 4.0, 5.701], [-5.976, 9.958, 7.221], [-2.022, 6.003, 7.228], [-1.961, 2.03, 7.274], [-2.035, 10.024, 7.324], [-0.001, 5.992, 8.751], [0.089, 1.958, 8.848], [-3.998, 5.952, 8.825], [-4.068, 9.985, 8.891], [0.17, 3.995, 10.086], [3.207, 3.941, 10.014], [-0.037, 7.941, 10.081], [-4.101, 7.936, 10.114], [-1.804, 3.779, 11.393], [1.705, 5.483, 11.354], [-6.09, 7.763, 11.455], [-2.022, 7.75, 11.564], [0.438, 1.527, 11.501], [0.115, 7.658, 12.614], [-1.906, 5.692, 12.721], [-2.067, 9.807, 12.719], [-4.073, 7.838, 12.713], [2.934, 4.468, 13.069], [1.271, 2.847, 13.226], [-1.287, 3.006, 13.742], [-6.589, 8.344, 13.94], [0.507, 5.21, 13.846], [-4.388, 10.161, 14.036], [-3.972, 5.731, 14.381], [-1.941, 7.72, 14.463], [0.474, 7.282, 15.542], [3.023, 4.654, 15.502], [-1.571, 5.249, 15.562], [-4.374, 8.082, 15.666], [-2.347, 10.12, 15.662], [1.055, 2.673, 15.561], [-1.253, 2.955, 16.892], [-6.717, 8.425, 17.098], [-3.916, 5.629, 17.118], [0.738, 4.971, 16.912], [-4.701, 10.418, 17.136], [-1.91, 7.626, 17.144], [-1.467, 5.165, 18.496], [0.868, 2.824, 18.558], [-4.307, 8.009, 18.489], [0.54, 7.168, 18.515], [2.876, 4.834, 18.563], [-2.299, 10.02, 18.472], [-1.36, 3.058, 20.214], [-6.667, 8.36, 19.873], [-3.898, 5.591, 19.832], [0.665, 5.038, 20.191], [-4.669, 10.372, 19.884], [-1.917, 7.608, 19.84]]}, "structure_relaxed_in_r2scan": {"lattice_angstrom": [[4.002, 4.002, 0.0], [-8.004, 8.004, 0.0], [-3.383, 1.997, 37.315]], "species": ["Rh", "Rh", "Rh", "Rh", "Rh", "Rh", "Nb", "Nb", "Nb", "Nb", "Nb", "Nb", "P", "Rh", "Rh", "Rh", "Rh", "Rh", "P", "P", "P", "Rh", "P", "In", "In", "In", "In", "P", "P", "P", "P", "Ga", "Ga", "Ga", "Ga", "P", "P", "P", "P", "In", "In", "In", "In", "P", "P", "P", "P", "Ga", "Ga", "Ga", "Ga", "P", "P", "P", "P", "In", "In", "In", "In", "P", "P", "P", "P", "Ga", "Ga", "Ga", "Ga", "P", "P", "P", "P", "In", "In", "In", "In", "P", "P", "P", "P", "Ga", "Ga", "Ga", "Ga", "P", "Rh", "P", "P", "Rh", "Rh", "Rh", "Rh", "Rh", "P", "P", "Nb", "Nb", "Nb", "Nb", "Nb", "Nb", "Rh", "Rh", "Rh", "Rh", "Rh", "Rh", "Nb", "Nb", "Nb", "Nb", "Nb", "Nb", "Rh", "Rh", "Rh", "Rh", "Rh", "Rh", "Nb", "Nb", "Nb", "Nb", "Nb", "Nb"], "cartesian_positions_angstrom": [[-3.377, 8.316, -15.661], [1.913, 3.159, -15.718], [-5.38, 6.386, -15.633], [-0.866, 5.864, -15.838], [-2.851, 3.858, -15.862], [-0.113, 1.125, -15.576], [-3.07, 5.963, -14.277], [-1.09, 8.067, -14.305], [-0.553, 3.619, -14.233], [-5.773, 8.637, -14.014], [1.336, 5.756, -14.154], [-3.643, 10.469, -13.871], [2.047, 3.324, -13.498], [-0.455, 0.984, -12.832], [-0.926, 6.003, -12.653], [-2.99, 4.188, -12.315], [-5.16, 6.092, -12.528], [-3.075, 7.868, -12.468], [-1.074, 3.058, -11.81], [-6.658, 7.851, -11.749], [-4.765, 9.127, -11.762], [0.954, 4.085, -11.746], [-1.06, 8.043, -11.421], [-2.107, 5.766, -10.157], [1.97, 2.524, -9.826], [1.959, 5.627, -9.791], [-5.967, 6.042, -9.825], [-0.133, 5.986, -8.393], [-3.928, 6.034, -8.343], [-4.001, 10.048, -8.316], [-0.01, 1.951, -8.289], [-0.021, 7.989, -7.071], [-3.97, 8.022, -7.029], [0.042, 0.006, -6.954], [-0.051, 4.004, -7.036], [-1.987, 8.016, -5.718], [-5.956, 8.002, -5.698], [1.979, 4.0, -5.719], [-2.038, 3.995, -5.718], [-2.001, 6.003, -4.164], [-6.003, 6.003, -4.164], [2.001, 2.001, -4.164], [2.001, 6.003, -4.164], [0.0, 6.003, -2.616], [-4.002, 6.003, -2.616], [-4.002, 10.005, -2.616], [0.0, 2.001, -2.616], [0.0, 8.004, -1.308], [-4.002, 8.004, -1.308], [0.0, 0.0, -1.308], [0.0, 4.002, -1.308], [-2.001, 8.004, 0.0], [-6.003, 8.004, 0.0], [2.001, 4.002, 0.0], [-2.001, 4.002, 0.0], [-2.001, 6.003, 1.549], [-6.003, 6.003, 1.549], [2.001, 2.001, 1.549], [2.001, 6.003, 1.549], [0.0, 6.003, 3.098], [-4.002, 6.003, 3.098], [-4.002, 10.005, 3.098], [0.0, 2.001, 3.098], [0.0, 8.004, 4.406], [-4.002, 8.004, 4.406], [0.0, 0.0, 4.406], [0.0, 4.002, 4.406], [-2.017, 8.042, 5.738], [-5.992, 7.943, 5.716], [2.015, 3.988, 5.716], [-2.007, 4.045, 5.682], [-5.934, 9.943, 7.223], [-2.034, 6.024, 7.251], [-1.993, 2.048, 7.193], [-2.02, 10.005, 7.37], [0.01, 6.011, 8.735], [0.041, 1.992, 8.693], [-3.982, 5.969, 8.903], [-4.045, 9.954, 8.954], [0.326, 3.972, 10.016], [3.488, 4.03, 10.024], [0.059, 7.924, 10.116], [-3.984, 7.922, 10.265], [-1.612, 3.669, 11.457], [1.841, 5.41, 11.369], [-5.969, 7.6, 11.705], [-1.927, 7.709, 11.692], [0.481, 1.251, 11.954], [0.266, 7.545, 12.587], [-1.832, 5.6, 12.725], [-1.833, 9.699, 12.954], [-3.941, 7.711, 12.885], [3.009, 4.299, 13.369], [1.39, 2.673, 13.494], [-1.183, 2.912, 13.789], [-6.325, 8.129, 14.31], [0.621, 5.082, 13.731], [-4.223, 10.047, 14.304], [-3.722, 5.526, 14.555], [-1.708, 7.522, 14.615], [0.745, 6.998, 15.6], [3.047, 4.656, 15.692], [-1.3, 5.004, 15.65], [-4.091, 7.832, 15.842], [-2.079, 9.841, 15.852], [1.063, 2.656, 15.762], [-1.154, 2.839, 17.175], [-6.536, 8.243, 17.149], [-3.713, 5.42, 17.349], [0.831, 4.857, 17.151], [-4.535, 10.247, 17.172], [-1.709, 7.408, 17.367], [-1.281, 4.958, 18.777], [0.993, 2.674, 18.73], [-4.157, 7.819, 18.645], [0.701, 6.967, 18.798], [2.995, 4.675, 18.724], [-2.159, 9.822, 18.636], [-1.145, 2.805, 20.441], [-6.566, 8.166, 19.9], [-3.8, 5.414, 20.093], [0.901, 4.772, 20.487], [-4.564, 10.168, 19.913], [-1.828, 7.438, 20.111]]}}, {"contact_face": "(110)", "contact_strains_percent": [3.9, -0.7], "area_angstrom2": 64.1, "formula": "Ga16In16Nb25P38Rh28", "electron_barrier_eV": 1.0, "hole_barrier_eV": 0.73, "interface_energy_J_per_m2": 0.0, "rough_electron_barriers_at_the_semiconductors_upper_and_lower_faces_from_the_field_in_its_middle_eV": [0.71, 1.29], "k_mesh": [4, 4, 1], "largest_force_eV_per_angstrom": 0.116, "relaxation_settled": true, "thickest_mixed_layer_angstrom": 1.1, "contact_atoms": 53, "contact_atoms_over_3.6_angstrom_from_the_semiconductors": 23, "structure_from_the_learned_potential": {"lattice_angstrom": [[8.004, 0.0, 0.0], [0.0, 8.004, 0.0], [-2.934, 0.229, 37.548]], "species": ["Rh", "Nb", "Rh", "Nb", "Nb", "Rh", "Rh", "Nb", "P", "P", "Rh", "Rh", "Rh", "P", "Nb", "Nb", "Rh", "P", "P", "In", "In", "In", "In", "P", "P", "P", "P", "Ga", "Ga", "Ga", "Ga", "P", "P", "P", "P", "In", "In", "In", "In", "P", "P", "P", "P", "Ga", "Ga", "Ga", "Ga", "P", "P", "P", "P", "In", "In", "In", "In", "P", "P", "P", "P", "Ga", "Ga", "Ga", "Ga", "P", "P", "P", "P", "In", "In", "In", "In", "P", "P", "P", "P", "Ga", "Ga", "Ga", "Ga", "P", "P", "P", "P", "Rh", "Rh", "Rh", "Rh", "Nb", "Nb", "Nb", "P", "Rh", "Rh", "Rh", "Rh", "Nb", "Nb", "Nb", "Nb", "Rh", "Rh", "Rh", "Rh", "Nb", "Nb", "Nb", "Nb", "Rh", "Rh", "Rh", "Rh", "Nb", "Nb", "Nb", "Nb", "Rh", "Rh", "Rh", "Rh", "Nb", "Nb", "Nb", "Nb"], "cartesian_positions_angstrom": [[0.979, 3.859, -14.726], [6.705, 5.702, -14.687], [5.132, 7.882, -14.623], [6.825, 2.007, -14.621], [3.001, 5.974, -14.533], [0.809, 7.892, -14.523], [4.752, 3.839, -14.471], [2.953, 1.674, -14.366], [0.646, 5.621, -13.171], [0.784, 2.049, -12.971], [7.11, 3.853, -12.642], [5.042, 5.882, -12.6], [5.098, 1.907, -12.558], [4.025, 7.939, -12.597], [7.048, 7.874, -12.437], [2.629, 3.912, -12.437], [2.074, 6.974, -12.092], [5.016, 3.898, -11.426], [0.947, 0.637, -11.105], [6.05, 6.272, -9.999], [6.017, 1.643, -9.963], [2.094, 5.6, -9.835], [2.012, 2.557, -9.757], [0.019, 5.987, -8.374], [4.024, 1.942, -8.331], [4.092, 5.996, -8.33], [7.942, 2.097, -8.308], [0.016, 0.023, -7.079], [-0.052, 4.053, -6.982], [3.982, 7.976, -7.005], [4.067, 3.976, -7.048], [6.018, -0.001, -5.726], [5.992, 4.006, -5.666], [1.982, 8.0, -5.712], [2.019, 4.003, -5.738], [6.003, 6.003, -4.164], [6.003, 2.001, -4.164], [2.001, 6.003, -4.164], [2.001, 2.001, -4.164], [8.004, 6.003, -2.616], [0.0, 2.001, -2.616], [4.002, 6.003, -2.616], [4.002, 2.001, -2.616], [0.0, 0.0, -1.308], [0.0, 4.002, -1.308], [4.002, 8.004, -1.308], [4.002, 4.002, -1.308], [6.003, 0.0, 0.0], [6.003, 4.002, 0.0], [2.001, 8.004, 0.0], [2.001, 4.002, 0.0], [6.003, 6.003, 1.549], [6.003, 2.001, 1.549], [2.001, 6.003, 1.549], [2.001, 2.001, 1.549], [8.004, 6.003, 3.098], [0.0, 2.001, 3.098], [4.002, 6.003, 3.098], [4.002, 2.001, 3.098], [0.0, 0.0, 4.406], [0.0, 4.002, 4.406], [4.002, 8.004, 4.406], [4.002, 4.002, 4.406], [6.004, -0.008, 5.717], [6.007, 3.999, 5.719], [2.0, 7.997, 5.717], [1.998, 3.999, 5.718], [6.01, 1.995, 7.251], [1.987, 1.996, 7.251], [5.999, 6.0, 7.261], [2.001, 6.0, 7.261], [3.998, 1.98, 8.783], [-0.002, 6.008, 8.817], [3.999, 6.009, 8.825], [8.001, 1.958, 8.834], [-0.003, 3.987, 10.063], [3.999, 3.979, 10.06], [3.998, 0.01, 10.124], [-0.001, 7.978, 10.187], [5.985, 7.933, 11.522], [2.014, 7.933, 11.527], [6.008, 3.963, 11.507], [1.991, 3.961, 11.507], [6.294, 1.971, 12.956], [1.714, 1.971, 12.96], [5.795, 5.963, 12.945], [2.214, 5.963, 12.944], [4.003, 0.325, 13.059], [4.001, 3.735, 13.091], [-0.001, 4.221, 13.102], [0.0, 0.312, 13.781], [5.999, 4.057, 14.949], [2.009, 4.056, 14.953], [5.934, 0.053, 14.951], [2.077, 0.051, 14.949], [0.004, 6.118, 14.876], [4.002, 6.046, 14.996], [4.003, 2.085, 15.135], [0.0, 2.236, 15.242], [1.963, 2.082, 17.019], [2.019, 6.076, 16.952], [6.043, 2.087, 17.025], [5.984, 6.075, 16.951], [0.01, -0.04, 16.946], [-0.01, 4.214, 17.084], [4.001, 0.086, 17.002], [4.006, 4.072, 17.06], [1.992, 0.072, 18.988], [1.949, 4.089, 18.986], [6.035, 0.074, 18.957], [6.043, 4.088, 19.012], [-0.014, 6.116, 19.023], [0.003, 2.057, 18.952], [4.003, 6.079, 18.99], [3.991, 2.08, 18.963], [1.956, 6.087, 20.979], [1.967, 2.081, 21.013], [6.023, 6.125, 21.002], [6.035, 2.047, 20.985], [0.006, 4.031, 21.035], [0.016, 0.124, 20.988], [3.973, 4.058, 20.834], [4.1, 0.099, 20.896]]}, "structure_relaxed_in_r2scan": {"lattice_angstrom": [[8.004, 0.0, 0.0], [0.0, 8.004, 0.0], [-2.899, 0.222, 37.504]], "species": ["Rh", "Nb", "Rh", "Nb", "Nb", "Rh", "Rh", "Nb", "P", "P", "Rh", "Rh", "Rh", "P", "Nb", "Nb", "Rh", "P", "P", "In", "In", "In", "In", "P", "P", "P", "P", "Ga", "Ga", "Ga", "Ga", "P", "P", "P", "P", "In", "In", "In", "In", "P", "P", "P", "P", "Ga", "Ga", "Ga", "Ga", "P", "P", "P", "P", "In", "In", "In", "In", "P", "P", "P", "P", "Ga", "Ga", "Ga", "Ga", "P", "P", "P", "P", "In", "In", "In", "In", "P", "P", "P", "P", "Ga", "Ga", "Ga", "Ga", "P", "P", "P", "P", "Rh", "Rh", "Rh", "Rh", "Nb", "Nb", "Nb", "P", "Rh", "Rh", "Rh", "Rh", "Nb", "Nb", "Nb", "Nb", "Rh", "Rh", "Rh", "Rh", "Nb", "Nb", "Nb", "Nb", "Rh", "Rh", "Rh", "Rh", "Nb", "Nb", "Nb", "Nb", "Rh", "Rh", "Rh", "Rh", "Nb", "Nb", "Nb", "Nb"], "cartesian_positions_angstrom": [[0.92, 3.843, -14.732], [6.683, 5.727, -14.695], [5.022, 7.868, -14.618], [6.768, 1.952, -14.636], [2.968, 5.898, -14.576], [0.915, 7.891, -14.576], [4.792, 3.838, -14.532], [2.946, 1.75, -14.445], [0.619, 5.592, -13.181], [0.755, 2.029, -13.025], [7.028, 3.829, -12.673], [5.009, 5.819, -12.632], [5.011, 1.897, -12.6], [3.997, 7.877, -12.546], [7.098, 7.881, -12.458], [2.62, 3.871, -12.489], [2.005, 6.951, -12.101], [4.977, 3.876, -11.397], [0.93, 0.62, -11.086], [6.038, 6.237, -10.051], [6.054, 1.667, -10.02], [2.053, 5.581, -9.845], [2.013, 2.576, -9.767], [-0.018, 5.97, -8.373], [4.052, 1.932, -8.372], [4.085, 5.992, -8.362], [7.946, 2.104, -8.305], [0.008, 0.019, -7.081], [-0.049, 4.047, -6.966], [3.979, 7.974, -7.024], [4.074, 3.967, -7.061], [6.01, -0.002, -5.727], [5.99, 4.007, -5.663], [1.982, 8.001, -5.721], [2.03, 4.003, -5.738], [6.003, 6.003, -4.164], [6.003, 2.001, -4.164], [2.001, 6.003, -4.164], [2.001, 2.001, -4.164], [8.004, 6.003, -2.616], [0.0, 2.001, -2.616], [4.002, 6.003, -2.616], [4.002, 2.001, -2.616], [0.0, 0.0, -1.308], [0.0, 4.002, -1.308], [4.002, 8.004, -1.308], [4.002, 4.002, -1.308], [6.003, 0.0, 0.0], [6.003, 4.002, 0.0], [2.001, 8.004, 0.0], [2.001, 4.002, 0.0], [6.003, 6.003, 1.549], [6.003, 2.001, 1.549], [2.001, 6.003, 1.549], [2.001, 2.001, 1.549], [8.004, 6.003, 3.098], [0.0, 2.001, 3.098], [4.002, 6.003, 3.098], [4.002, 2.001, 3.098], [0.0, 0.0, 4.406], [0.0, 4.002, 4.406], [4.002, 8.004, 4.406], [4.002, 4.002, 4.406], [6.003, 0.004, 5.725], [6.006, 4.003, 5.723], [2.001, 8.008, 5.724], [1.998, 4.004, 5.723], [6.01, 2.005, 7.276], [1.996, 2.005, 7.276], [5.999, 6.003, 7.27], [2.005, 6.004, 7.27], [4.003, 2.0, 8.826], [0.0, 6.02, 8.828], [4.002, 6.009, 8.832], [8.005, 1.984, 8.847], [0.001, 4.009, 10.078], [4.0, 4.003, 10.095], [4.0, 0.006, 10.129], [0.0, 7.993, 10.18], [5.993, 7.982, 11.527], [2.01, 7.982, 11.528], [6.028, 3.963, 11.506], [1.974, 3.954, 11.512], [6.185, 2.006, 12.978], [1.812, 2.007, 12.98], [5.902, 5.996, 12.953], [2.092, 5.99, 12.954], [4.0, 0.116, 13.104], [4.001, 4.015, 13.083], [-0.006, 4.15, 13.145], [-0.007, 0.354, 13.622], [6.027, 4.072, 14.972], [1.973, 4.067, 14.973], [5.966, 0.057, 14.956], [2.029, 0.06, 14.957], [-0.002, 6.141, 14.854], [3.993, 6.034, 14.981], [4.0, 2.095, 14.96], [-0.005, 2.18, 15.19], [2.002, 2.07, 16.972], [2.002, 6.085, 16.939], [5.994, 2.075, 16.974], [5.99, 6.08, 16.934], [0.007, -0.018, 16.939], [-0.004, 4.174, 17.016], [3.993, 0.096, 16.893], [4.001, 4.052, 16.926], [2.004, 0.069, 18.945], [1.992, 4.081, 18.946], [5.997, 0.067, 18.913], [5.992, 4.077, 18.946], [-0.028, 6.084, 18.972], [0.0, 2.074, 18.911], [4.0, 6.092, 18.937], [3.973, 2.067, 18.963], [1.961, 6.088, 20.932], [1.982, 2.058, 20.966], [6.015, 6.107, 20.949], [6.0, 2.048, 20.931], [-0.0, 4.012, 20.942], [-0.015, 0.119, 20.899], [4.014, 4.066, 20.839], [4.09, 0.078, 20.886]]}}], "notes_on_the_results": {"notes": ["in cells 1, 2, 3 and 4 the two interfaces together are rich in the semiconductor's anions, as the search could choose among a face's endings and add atoms; a real contact with fewer to draw on could have another barrier", "in 2 of its 4 cells the two crystals have mixed, so the interface isn't abrupt: the barrier there is that of the mixed layer found, and not of the contact's own crystal and face, and the interface energy includes the heat of that reaction, as far as this thin cell and short search let it go", "the search could add or remove atoms at the chemical potentials given, as if from a reservoir, and the interface energy includes what that gained; had the two crystals been their only source, with pure elements left over or the alloy's proportions shifted, the same cells would give 0.55 J/m², or less if those elements reacted in turn", "along (001) this ordered alloy is a stack of pure planes, and the search tried only three of each face's four endings, so which parent compound's layer meets the contact, and a surplus of up to a plane, may come from that limit or from only a slight preference"]}, "run_times": ["structure search with the learned potential PET-MAD, 5 runs (123 to 152 atoms): 463 to 813 s each on 16 vCPUs (AMD EPYC, Intel Xeon).", "r²SCAN relaxation in our DFT code, 4 runs (123 to 152 atoms): 102 to 407 s each on 16 vCPUs (AMD EPYC, Intel Xeon).", "r²SCAN single point in our DFT code (124 atoms): 623 s on 16 vCPUs (AMD EPYC).", "r²SCAN single point in our DFT code, 3 runs (123 to 152 atoms): 169 to 328 s each on 16 vCPUs (AMD EPYC, Intel Xeon)."]}